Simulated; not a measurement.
{"material": "amorphous Si₁O₀.₄₄N₁.₀₄ on 4H-SiC", "family": "amorphous insulators on GaN and silicon carbide", "design": {"channel": "4H-SiC", "host": "Si", "guest": "Si", "share": 0.4, "nitrogen": 0.7}, "what": "one periodic stack of amorphous Si₁O₀.₄₄N₁.₀₄ and 4H-SiC(0001), with two interfaces", "formula": "C120H24N58O25Si170", "method": "Quenched from the melt with the learned potential PET-MAD, and partly relaxed in r²SCAN with the channel's inner planes held. The barriers use this stack's line-up, HSE06 edges for the channel, and dielectric-dependent PBE0 edges for the vibrating glass. The channel is two mirrored halves, whose backs are capped with hydrogen and face each other across a gap.", "check_against_measurements": {"summary": "Barriers for holes were compared with 18 photoemission values from three groups, mostly of simple oxides on GaN. A change of insulator within one group's values was 0.63 eV off, against 1.03 eV for predicting no change, but among the metal oxides alone it was hardly better than predicting no change. Barriers for electrons failed the same check (1.6 eV off, no better than no change), and oxynitrides, the interface's own dipole and the other properties are unchecked.", "properties": {"barrier for holes": {"bar": "missed, with an error in a change of 0.63 eV, where 0.5 was allowed and predicting no change gives 1.03", "least_change_taken_as_resolved": "0.65 eV"}}, "failed": {"barrier for electrons": "an error in a change of 1.63 eV, against a bar of 0.50 and 1.60 for predicting no change"}}, "known_limit": "Against 12 measured cases on GaN and SiC, ten of this method's conduction edges were within about 0.8 eV, as often high as low. MgO's was about 3 eV too low, and that of an oxide of Al and Ti 1.5 eV too high. So a change in the barrier for electrons between insulators was no better than predicting none.", "caveats": ["By our own rule, a cell is partly crystallised if its cations' strongest Bragg peak is over half a perfect crystal's. Glassy ones have 0.15 to 0.4 of it, and some lie between.", "The hybrid's gaps of these glasses can miss those of real films by about 2 eV either way. Silica's is 9.9 eV against a measured 8.9 (Afanas'ev and Stesmans, 2000), and MgO's barriers on GaN are 2.3 eV for holes and 0.1 for electrons, against a measured 1.2 and 2.8 (Supardan and colleagues, 2019)."], "quench_ps": 13.8, "partly_crystallised": false, "strongest_bragg_peak_of_the_cations": 0.185, "barriers_ev": {"electrons": 2.798, "holes": -0.147}, "r2scan_gap_at_one_k_point_ev": 0.159, "largest_force_left_ev_angstrom": 0.044, "structure_from_learned_potential": {"lattice_angstrom": [[9.228, 5.328, 0.0], [-9.228, 5.328, 0.0], [0.0, 0.0, 45.296]], "sites_fractional": [["Si", 0.0022, 0.5025, 0.6062], ["Si", 0.1715, 0.8324, 0.6051], ["Si", 0.0028, 0.0061, 0.6059], ["Si", 0.1719, 0.33, 0.6062], ["Si", 0.3351, 0.6691, 0.5968], ["Si", 0.3337, 0.1652, 0.603], ["Si", 0.5049, 0.5051, 0.6053], ["Si", 0.6691, 0.8393, 0.6005], ["Si", 0.5019, 0.0085, 0.6057], ["Si", 0.671, 0.346, 0.6072], ["Si", 0.834, 0.6851, 0.6081], ["Si", 0.843, 0.1782, 0.6044], ["C", 0.1664, 0.666, 0.5903], ["C", 0.3357, 0.9986, 0.5903], ["C", 0.1677, 0.1668, 0.59], ["C", 0.3366, 0.5022, 0.5922], ["C", 0.5001, 0.8396, 0.5904], ["C", 0.5018, 0.337, 0.5914], ["C", 0.6674, 0.6712, 0.5899], ["C", 0.8381, 0.0074, 0.5905], ["C", 0.6709, 0.1748, 0.5928], ["C", 0.8379, 0.5119, 0.5932], ["C", 0.0051, 0.839, 0.593], ["C", 0.0085, 0.3409, 0.591], ["Si", 0.1654, 0.666, 0.5483], ["Si", 0.3336, 0.9996, 0.549], ["Si", 0.1659, 0.166, 0.5491], ["Si", 0.3335, 0.4992, 0.5489], ["Si", 0.5, 0.8352, 0.5481], ["Si", 0.5009, 0.3342, 0.5497], ["Si", 0.6674, 0.6665, 0.5489], ["Si", 0.8355, 0.0021, 0.549], ["Si", 0.6673, 0.1689, 0.5501], ["Si", 0.8338, 0.5023, 0.5506], ["Si", 0.0006, 0.8341, 0.5502], ["Si", 0.0013, 0.3344, 0.5495], ["C", 0.1667, 0.5, 0.5356], ["C", 0.3333, 0.8333, 0.5356], ["C", 0.1667, 1.0, 0.5356], ["C", 0.3333, 0.3333, 0.5356], ["C", 0.5, 0.6667, 0.5356], ["C", 0.5, 0.1667, 0.5356], ["C", 0.6667, 0.5, 0.5356], ["C", 0.8333, 0.8333, 0.5356], ["C", 0.6667, 1.0, 0.5356], ["C", 0.8333, 0.3333, 0.5356], ["C", 0.0, 0.6667, 0.5356], ["C", 0.0, 0.1667, 0.5356], ["Si", 0.1667, 0.5, 0.4938], ["Si", 0.3333, 0.8333, 0.4938], ["Si", 0.1667, 1.0, 0.4938], ["Si", 0.3333, 0.3333, 0.4938], ["Si", 0.5, 0.6667, 0.4938], ["Si", 0.5, 0.1667, 0.4938], ["Si", 0.6667, 0.5, 0.4938], ["Si", 0.8333, 0.8333, 0.4938], ["Si", 0.6667, 1.0, 0.4938], ["Si", 0.8333, 0.3333, 0.4938], ["Si", 0.0, 0.6667, 0.4938], ["Si", 0.0, 0.1667, 0.4938], ["C", 0.1667, 0.6667, 0.4799], ["C", 0.3333, 0.0, 0.4799], ["C", 0.1667, 0.1667, 0.4799], ["C", 0.3333, 0.5, 0.4799], ["C", 0.5, 0.8333, 0.4799], ["C", 0.5, 0.3333, 0.4799], ["C", 0.6667, 0.6667, 0.4799], ["C", 0.8333, 0.0, 0.4799], ["C", 0.6667, 0.1667, 0.4799], ["C", 0.8333, 0.5, 0.4799], ["C", 0.0, 0.8333, 0.4799], ["C", 0.0, 0.3333, 0.4799], ["Si", 0.1667, 0.6667, 0.4382], ["Si", 0.3333, 0.0, 0.4382], ["Si", 0.1667, 0.1667, 0.4382], ["Si", 0.3333, 0.5, 0.4382], ["Si", 0.5, 0.8333, 0.4382], ["Si", 0.5, 0.3333, 0.4382], ["Si", 0.6667, 0.6667, 0.4382], ["Si", 0.8333, 0.0, 0.4382], ["Si", 0.6667, 0.1667, 0.4382], ["Si", 0.8333, 0.5, 0.4382], ["Si", 0.0, 0.8333, 0.4382], ["Si", 0.0, 0.3333, 0.4382], ["C", 1.0, 0.5, 0.4245], ["C", 0.1667, 0.8333, 0.4245], ["C", 0.0, 0.0, 0.4245], ["C", 0.1667, 0.3333, 0.4245], ["C", 0.3333, 0.6667, 0.4245], ["C", 0.3333, 0.1667, 0.4245], ["C", 0.5, 0.5, 0.4245], ["C", 0.6667, 0.8333, 0.4245], ["C", 0.5, 1.0, 0.4245], ["C", 0.6667, 0.3333, 0.4245], ["C", 0.8333, 0.6667, 0.4245], ["C", 0.8333, 0.1667, 0.4245], ["Si", 1.0, 0.5, 0.3827], ["Si", 0.1667, 0.8333, 0.3827], ["Si", 0.0, 0.0, 0.3827], ["Si", 0.1667, 0.3333, 0.3827], ["Si", 0.3333, 0.6667, 0.3827], ["Si", 0.3333, 0.1667, 0.3827], ["Si", 0.5, 0.5, 0.3827], ["Si", 0.6667, 0.8333, 0.3827], ["Si", 0.5, 1.0, 0.3827], ["Si", 0.6667, 0.3333, 0.3827], ["Si", 0.8333, 0.6667, 0.3827], ["Si", 0.8333, 0.1667, 0.3827], ["C", 0.1667, 0.6667, 0.3687], ["C", 0.3333, 0.0, 0.3687], ["C", 0.1667, 0.1667, 0.3687], ["C", 0.3333, 0.5, 0.3687], ["C", 0.5, 0.8333, 0.3687], ["C", 0.5, 0.3333, 0.3687], ["C", 0.6667, 0.6667, 0.3687], ["C", 0.8333, 0.0, 0.3687], ["C", 0.6667, 0.1667, 0.3687], ["C", 0.8333, 0.5, 0.3687], ["C", 0.0, 0.8333, 0.3687], ["C", 0.0, 0.3333, 0.3687], ["H", 0.1667, 0.6667, 0.3451], ["H", 0.3333, 0.0, 0.3451], ["H", 0.1667, 0.1667, 0.3451], ["H", 0.3333, 0.5, 0.3451], ["H", 0.5, 0.8333, 0.3451], ["H", 0.5, 0.3333, 0.3451], ["H", 0.6667, 0.6667, 0.3451], ["H", 0.8333, 0.0, 0.3451], ["H", 0.6667, 0.1667, 0.3451], ["H", 0.8333, 0.5, 0.3451], ["H", 0.0, 0.8333, 0.3451], ["H", 0.0, 0.3333, 0.3451], ["Si", 0.9945, 0.5033, 0.9989], ["Si", 0.1641, 0.8338, 0.0004], ["Si", 0.9963, 0.0055, 0.9989], ["Si", 0.1638, 0.3333, 0.9984], ["Si", 0.3304, 0.6646, 0.0074], ["Si", 0.3266, 0.1623, 0.9978], ["Si", 0.5018, 0.502, 0.9965], ["Si", 0.6672, 0.8358, 0.003], ["Si", 0.4917, 0.9954, 0.9988], ["Si", 0.665, 0.3331, 0.9987], ["Si", 0.8336, 0.6724, 0.001], ["Si", 0.8319, 0.1735, 0.9987], ["C", 0.1637, 0.6661, 0.0141], ["C", 0.3304, 0.9999, 0.0133], ["C", 0.1642, 0.168, 0.0133], ["C", 0.3329, 0.4982, 0.0125], ["C", 0.4972, 0.8332, 0.0142], ["C", 0.4965, 0.3324, 0.0115], ["C", 0.6634, 0.6653, 0.014], ["C", 0.8325, 0.0065, 0.0144], ["C", 0.6609, 0.1635, 0.0124], ["C", 0.8296, 0.5018, 0.014], ["C", 0.001, 0.8395, 0.0141], ["C", 0.0001, 0.3385, 0.013], ["Si", 0.1652, 0.666, 0.0565], ["Si", 0.333, 0.0011, 0.0553], ["Si", 0.1657, 0.1661, 0.0551], ["Si", 0.3331, 0.4985, 0.0558], ["Si", 0.4999, 0.8341, 0.0566], ["Si", 0.4997, 0.3335, 0.0544], ["Si", 0.666, 0.665, 0.0556], ["Si", 0.8342, 0.0021, 0.0558], ["Si", 0.6657, 0.166, 0.0549], ["Si", 0.8322, 0.4998, 0.0555], ["Si", 0.0006, 0.8355, 0.0556], ["Si", 0.9999, 0.3338, 0.0551], ["C", 0.1667, 0.5, 0.0694], ["C", 0.3333, 0.8333, 0.0694], ["C", 0.1667, 1.0, 0.0694], ["C", 0.3333, 0.3333, 0.0694], ["C", 0.5, 0.6667, 0.0694], ["C", 0.5, 0.1667, 0.0694], ["C", 0.6667, 0.5, 0.0694], ["C", 0.8333, 0.8333, 0.0694], ["C", 0.6667, 1.0, 0.0694], ["C", 0.8333, 0.3333, 0.0694], ["C", 0.0, 0.6667, 0.0694], ["C", 0.0, 0.1667, 0.0694], ["Si", 0.1667, 0.5, 0.1112], ["Si", 0.3333, 0.8333, 0.1112], ["Si", 0.1667, 1.0, 0.1112], ["Si", 0.3333, 0.3333, 0.1112], ["Si", 0.5, 0.6667, 0.1112], ["Si", 0.5, 0.1667, 0.1112], ["Si", 0.6667, 0.5, 0.1112], ["Si", 0.8333, 0.8333, 0.1112], ["Si", 0.6667, 1.0, 0.1112], ["Si", 0.8333, 0.3333, 0.1112], ["Si", 0.0, 0.6667, 0.1112], ["Si", 0.0, 0.1667, 0.1112], ["C", 0.1667, 0.6667, 0.1251], ["C", 0.3333, 0.0, 0.1251], ["C", 0.1667, 0.1667, 0.1251], ["C", 0.3333, 0.5, 0.1251], ["C", 0.5, 0.8333, 0.1251], ["C", 0.5, 0.3333, 0.1251], ["C", 0.6667, 0.6667, 0.1251], ["C", 0.8333, 0.0, 0.1251], ["C", 0.6667, 0.1667, 0.1251], ["C", 0.8333, 0.5, 0.1251], ["C", 0.0, 0.8333, 0.1251], ["C", 0.0, 0.3333, 0.1251], ["Si", 0.1667, 0.6667, 0.1668], ["Si", 0.3333, 0.0, 0.1668], ["Si", 0.1667, 0.1667, 0.1668], ["Si", 0.3333, 0.5, 0.1668], ["Si", 0.5, 0.8333, 0.1668], ["Si", 0.5, 0.3333, 0.1668], ["Si", 0.6667, 0.6667, 0.1668], ["Si", 0.8333, 0.0, 0.1668], ["Si", 0.6667, 0.1667, 0.1668], ["Si", 0.8333, 0.5, 0.1668], ["Si", 0.0, 0.8333, 0.1668], ["Si", 0.0, 0.3333, 0.1668], ["C", 1.0, 0.5, 0.1805], ["C", 0.1667, 0.8333, 0.1805], ["C", 0.0, 0.0, 0.1805], ["C", 0.1667, 0.3333, 0.1805], ["C", 0.3333, 0.6667, 0.1805], ["C", 0.3333, 0.1667, 0.1805], ["C", 0.5, 0.5, 0.1805], ["C", 0.6667, 0.8333, 0.1805], ["C", 0.5, 1.0, 0.1805], ["C", 0.6667, 0.3333, 0.1805], ["C", 0.8333, 0.6667, 0.1805], ["C", 0.8333, 0.1667, 0.1805], ["Si", 1.0, 0.5, 0.2223], ["Si", 0.1667, 0.8333, 0.2223], ["Si", 0.0, 0.0, 0.2223], ["Si", 0.1667, 0.3333, 0.2223], ["Si", 0.3333, 0.6667, 0.2223], ["Si", 0.3333, 0.1667, 0.2223], ["Si", 0.5, 0.5, 0.2223], ["Si", 0.6667, 0.8333, 0.2223], ["Si", 0.5, 1.0, 0.2223], ["Si", 0.6667, 0.3333, 0.2223], ["Si", 0.8333, 0.6667, 0.2223], ["Si", 0.8333, 0.1667, 0.2223], ["C", 0.1667, 0.6667, 0.2363], ["C", 0.3333, 0.0, 0.2363], ["C", 0.1667, 0.1667, 0.2363], ["C", 0.3333, 0.5, 0.2363], ["C", 0.5, 0.8333, 0.2363], ["C", 0.5, 0.3333, 0.2363], ["C", 0.6667, 0.6667, 0.2363], ["C", 0.8333, 0.0, 0.2363], ["C", 0.6667, 0.1667, 0.2363], ["C", 0.8333, 0.5, 0.2363], ["C", 0.0, 0.8333, 0.2363], ["C", 0.0, 0.3333, 0.2363], ["H", 0.1667, 0.6667, 0.2599], ["H", 0.3333, 0.0, 0.2599], ["H", 0.1667, 0.1667, 0.2599], ["H", 0.3333, 0.5, 0.2599], ["H", 0.5, 0.8333, 0.2599], ["H", 0.5, 0.3333, 0.2599], ["H", 0.6667, 0.6667, 0.2599], ["H", 0.8333, 0.0, 0.2599], ["H", 0.6667, 0.1667, 0.2599], ["H", 0.8333, 0.5, 0.2599], ["H", 0.0, 0.8333, 0.2599], ["H", 0.0, 0.3333, 0.2599], ["Si", 0.8344, 0.3524, 0.946], ["O", 0.9935, 0.4695, 0.7328], ["N", 0.7881, 0.4727, 0.8612], ["N", 0.7418, 0.9812, 0.6806], ["Si", 0.328, 0.5905, 0.7557], ["O", 0.8682, 0.2093, 0.6398], ["Si", 0.6718, 0.5413, 0.6575], ["N", 0.4386, 0.349, 0.7335], ["N", 0.6164, 0.1664, 0.8728], ["O", 0.3765, 0.4628, 0.8416], ["Si", 0.1689, 0.963, 0.7565], ["Si", 0.9106, 0.9967, 0.7345], ["Si", 0.0516, 0.8512, 0.6996], ["N", 0.8041, 0.7115, 0.646], ["Si", 0.4685, 0.1204, 0.8494], ["N", 0.8555, 0.7071, 0.9635], ["N", 0.2044, 0.6707, 0.6963], ["N", 0.7296, 0.7774, 0.9187], ["Si", 0.9925, 0.6811, 0.948], ["Si", 0.651, 0.3177, 0.6798], ["O", 0.1509, 0.7989, 0.8613], ["N", 0.5465, 0.8322, 0.8873], ["N", 0.1929, 0.3027, 0.642], ["O", 0.4499, 0.7712, 0.6685], ["N", 0.1605, 0.8078, 0.9629], ["Si", 0.0359, 0.3401, 0.726], ["Si", 0.5986, 0.9951, 0.8709], ["N", 0.8418, 0.3873, 0.9094], ["Si", 0.3173, 0.8574, 0.9424], ["N", 0.2794, 0.2737, 0.7939], ["Si", 0.3487, 0.1867, 0.7114], ["O", 0.9856, 0.1958, 0.912], ["Si", 0.221, 0.3648, 0.6769], ["N", 0.2713, 0.6183, 0.8678], ["N", 0.667, 0.7757, 0.8041], ["Si", 0.2371, 0.1951, 0.8776], ["N", 0.0583, 0.0241, 0.7524], ["N", 0.2285, 0.2217, 0.692], ["N", 0.5863, 0.0188, 0.7207], ["N", 0.8571, 0.2089, 0.9604], ["N", 0.1666, 0.3184, 0.9599], ["Si", 0.1278, 0.2975, 0.7918], ["O", 0.6847, 0.327, 0.963], ["N", 0.7809, 0.2726, 0.6876], ["N", 0.2942, 0.9499, 0.9145], ["O", 0.6876, 0.0526, 0.8058], ["N", 0.6646, 0.4814, 0.6934], ["Si", 0.1737, 0.124, 0.6591], ["N", 0.9087, 0.1603, 0.7261], ["Si", 0.3482, 0.3716, 0.7618], ["Si", 0.954, 0.1845, 0.8765], ["Si", 0.3756, 0.0489, 0.6642], ["N", 0.5017, 0.0093, 0.6448], ["N", 0.2181, 0.664, 0.7604], ["Si", 0.3668, 0.6712, 0.6959], ["O", 0.2032, 0.8945, 0.7851], ["N", 0.0154, 0.5044, 0.6451], ["Si", 0.6159, 0.6159, 0.7861], ["N", 0.585, 0.4611, 0.8116], ["Si", 0.9404, 0.3106, 0.8192], ["N", 0.129, 0.0219, 0.8936], ["O", 0.084, 0.7896, 0.7328], ["Si", 0.7561, 0.1145, 0.7051], ["N", 0.7854, 0.0266, 0.8745], ["Si", 0.8081, 0.7938, 0.8259], ["Si", 0.7907, 0.9807, 0.7943], ["Si", 0.7818, 0.3193, 0.8748], ["O", 0.2748, 0.7341, 0.8153], ["N", 0.6651, 0.5025, 0.9114], ["Si", 0.8183, 0.8416, 0.9504], ["N", 0.6794, 0.3868, 0.6443], ["Si", 0.1286, 0.8586, 0.8929], ["O", 0.8087, 0.3413, 0.8069], ["Si", 0.8215, 0.5411, 0.898], ["Si", 0.493, 0.0631, 0.7467], ["Si", 0.3908, 0.6822, 0.8979], ["Si", 0.2947, 0.8097, 0.7839], ["Si", 0.3294, 0.3302, 0.9459], ["O", 0.9876, 0.6947, 0.6828], ["N", 0.4518, 0.7108, 0.7291], ["O", 0.666, 0.8584, 0.6359], ["N", 0.3654, 0.2068, 0.851], ["Si", 0.2809, 0.7713, 0.8498], ["N", 0.1278, 0.4254, 0.8162], ["O", 0.9072, 0.9671, 0.8175], ["N", 0.1915, 0.3905, 0.7505], ["N", 0.3357, 0.0672, 0.7399], ["Si", 0.7523, 0.5227, 0.8283], ["O", 0.7644, 0.7709, 0.8614], ["Si", 0.6095, 0.4937, 0.728], ["N", 0.9174, 0.8969, 0.7016], ["O", 0.1837, 0.7949, 0.6404], ["Si", 0.6621, 0.1868, 0.7969], ["N", 0.4619, 0.9166, 0.7685], ["O", 0.6773, 0.8347, 0.9677], ["O", 0.6245, 0.2077, 0.763], ["O", 0.5262, 0.1707, 0.8155], ["O", 0.4589, 0.9566, 0.9633], ["N", 0.968, 0.0115, 0.9596], ["O", 0.3545, 0.5178, 0.6875], ["N", 0.3152, 0.1645, 0.96], ["Si", 0.9344, 0.339, 0.6648], ["Si", 0.222, 0.4508, 0.8493], ["Si", 0.1028, 0.6644, 0.6653], ["N", 0.9732, 0.5161, 0.961], ["Si", 0.5733, 0.8807, 0.7444], ["N", 0.1357, 0.2684, 0.8644], ["N", 0.4818, 0.1836, 0.6892], ["N", 0.0691, 0.3632, 0.6885], ["N", 0.9085, 0.2941, 0.8566], ["N", 0.4303, 0.9419, 0.8529], ["Si", 0.5901, 0.9202, 0.6594], ["Si", 0.5879, 0.5867, 0.9248], ["Si", 0.7176, 0.8495, 0.8863], ["O", 0.442, 0.5693, 0.9074], ["O", 0.3228, 0.7211, 0.9272], ["N", 0.6957, 0.6054, 0.754], ["N", 0.3234, 0.2652, 0.911], ["N", 0.2101, 0.9803, 0.6841], ["N", 0.9463, 0.1894, 0.7933], ["N", 0.865, 0.6815, 0.8152], ["Si", 0.114, 0.6439, 0.7304], ["N", 0.3139, 0.127, 0.6392], ["N", 0.7476, 0.9272, 0.7555], ["Si", 0.4082, 0.3466, 0.8243], ["N", 0.4319, 0.5463, 0.7758], ["Si", 0.2656, 0.0905, 0.9242], ["N", 0.9883, 0.7019, 0.9101], ["Si", 0.8488, 0.8991, 0.6666], ["Si", 0.995, 0.1824, 0.9469], ["N", 0.9989, 0.0087, 0.6445], ["N", 0.4825, 0.4918, 0.9582], ["O", 0.5207, 0.5168, 0.6413]]}, "structure_after_r2scan": {"lattice_angstrom": [[9.228, 5.328, 0.0], [-9.228, 5.328, 0.0], [0.0, 0.0, 45.296]], "sites_fractional": [["Si", 0.0007, 0.4979, 0.6065], ["Si", 0.1699, 0.8282, 0.6055], ["Si", 0.0021, 0.0033, 0.6065], ["Si", 0.1714, 0.3271, 0.6069], ["Si", 0.334, 0.6666, 0.5974], ["Si", 0.3317, 0.1621, 0.6039], ["Si", 0.5034, 0.5023, 0.6056], ["Si", 0.6676, 0.8363, 0.6007], ["Si", 0.5005, 0.0044, 0.6062], ["Si", 0.6693, 0.342, 0.6074], ["Si", 0.8322, 0.6811, 0.6085], ["Si", 0.8417, 0.1744, 0.6047], ["C", 0.165, 0.6626, 0.5902], ["C", 0.3345, 0.9958, 0.5906], ["C", 0.1666, 0.164, 0.5902], ["C", 0.3356, 0.5001, 0.5921], ["C", 0.499, 0.837, 0.5902], ["C", 0.5002, 0.334, 0.5916], ["C", 0.6667, 0.6687, 0.59], ["C", 0.837, 0.0043, 0.5906], ["C", 0.6696, 0.1715, 0.593], ["C", 0.8365, 0.5084, 0.5934], ["C", 0.0039, 0.8359, 0.5932], ["C", 0.0068, 0.3372, 0.5911], ["Si", 0.1653, 0.6653, 0.5485], ["Si", 0.3335, 0.9991, 0.5494], ["Si", 0.1655, 0.1654, 0.5495], ["Si", 0.3333, 0.499, 0.5491], ["Si", 0.4995, 0.8345, 0.5483], ["Si", 0.5005, 0.3335, 0.55], ["Si", 0.6673, 0.6661, 0.5491], ["Si", 0.8356, 0.0017, 0.5493], ["Si", 0.6669, 0.1682, 0.5504], ["Si", 0.8337, 0.5019, 0.5508], ["Si", 0.0005, 0.8336, 0.5505], ["Si", 0.0013, 0.334, 0.5498], ["C", 0.1667, 0.5, 0.5356], ["C", 0.3333, 0.8333, 0.5356], ["C", 0.1667, 1.0, 0.5356], ["C", 0.3333, 0.3333, 0.5356], ["C", 0.5, 0.6667, 0.5356], ["C", 0.5, 0.1667, 0.5356], ["C", 0.6667, 0.5, 0.5356], ["C", 0.8333, 0.8333, 0.5356], ["C", 0.6667, 1.0, 0.5356], ["C", 0.8333, 0.3333, 0.5356], ["C", 0.0, 0.6667, 0.5356], ["C", 0.0, 0.1667, 0.5356], ["Si", 0.1667, 0.5, 0.4938], ["Si", 0.3333, 0.8333, 0.4938], ["Si", 0.1667, 1.0, 0.4938], ["Si", 0.3333, 0.3333, 0.4938], ["Si", 0.5, 0.6667, 0.4938], ["Si", 0.5, 0.1667, 0.4938], ["Si", 0.6667, 0.5, 0.4938], ["Si", 0.8333, 0.8333, 0.4938], ["Si", 0.6667, 1.0, 0.4938], ["Si", 0.8333, 0.3333, 0.4938], ["Si", 0.0, 0.6667, 0.4938], ["Si", 0.0, 0.1667, 0.4938], ["C", 0.1667, 0.6667, 0.4799], ["C", 0.3333, 0.0, 0.4799], ["C", 0.1667, 0.1667, 0.4799], ["C", 0.3333, 0.5, 0.4799], ["C", 0.5, 0.8333, 0.4799], ["C", 0.5, 0.3333, 0.4799], ["C", 0.6667, 0.6667, 0.4799], ["C", 0.8333, 0.0, 0.4799], ["C", 0.6667, 0.1667, 0.4799], ["C", 0.8333, 0.5, 0.4799], ["C", 0.0, 0.8333, 0.4799], ["C", 0.0, 0.3333, 0.4799], ["Si", 0.1667, 0.6667, 0.4382], ["Si", 0.3333, 0.0, 0.4382], ["Si", 0.1667, 0.1667, 0.4382], ["Si", 0.3333, 0.5, 0.4382], ["Si", 0.5, 0.8333, 0.4382], ["Si", 0.5, 0.3333, 0.4382], ["Si", 0.6667, 0.6667, 0.4382], ["Si", 0.8333, 0.0, 0.4382], ["Si", 0.6667, 0.1667, 0.4382], ["Si", 0.8333, 0.5, 0.4382], ["Si", 0.0, 0.8333, 0.4382], ["Si", 0.0, 0.3333, 0.4382], ["C", 1.0, 0.5, 0.4245], ["C", 0.1667, 0.8333, 0.4245], ["C", 0.0, 0.0, 0.4245], ["C", 0.1667, 0.3333, 0.4245], ["C", 0.3333, 0.6667, 0.4245], ["C", 0.3333, 0.1667, 0.4245], ["C", 0.5, 0.5, 0.4245], ["C", 0.6667, 0.8333, 0.4245], ["C", 0.5, 1.0, 0.4245], ["C", 0.6667, 0.3333, 0.4245], ["C", 0.8333, 0.6667, 0.4245], ["C", 0.8333, 0.1667, 0.4245], ["Si", 1.0, 0.5, 0.3827], ["Si", 0.1667, 0.8333, 0.3827], ["Si", 0.0, 0.0, 0.3827], ["Si", 0.1667, 0.3333, 0.3827], ["Si", 0.3333, 0.6667, 0.3827], ["Si", 0.3333, 0.1667, 0.3827], ["Si", 0.5, 0.5, 0.3827], ["Si", 0.6667, 0.8333, 0.3827], ["Si", 0.5, 1.0, 0.3827], ["Si", 0.6667, 0.3333, 0.3827], ["Si", 0.8333, 0.6667, 0.3827], ["Si", 0.8333, 0.1667, 0.3827], ["C", 0.1667, 0.6667, 0.3687], ["C", 0.3333, 0.0, 0.3687], ["C", 0.1667, 0.1667, 0.3687], ["C", 0.3333, 0.5, 0.3687], ["C", 0.5, 0.8333, 0.3687], ["C", 0.5, 0.3333, 0.3687], ["C", 0.6667, 0.6667, 0.3687], ["C", 0.8333, 0.0, 0.3687], ["C", 0.6667, 0.1667, 0.3687], ["C", 0.8333, 0.5, 0.3687], ["C", 0.0, 0.8333, 0.3687], ["C", 0.0, 0.3333, 0.3687], ["H", 0.1667, 0.6667, 0.3451], ["H", 0.3333, 0.0, 0.3451], ["H", 0.1667, 0.1667, 0.3451], ["H", 0.3333, 0.5, 0.3451], ["H", 0.5, 0.8333, 0.3451], ["H", 0.5, 0.3333, 0.3451], ["H", 0.6667, 0.6667, 0.3451], ["H", 0.8333, 0.0, 0.3451], ["H", 0.6667, 0.1667, 0.3451], ["H", 0.8333, 0.5, 0.3451], ["H", 0.0, 0.8333, 0.3451], ["H", 0.0, 0.3333, 0.3451], ["Si", 0.9941, 0.4995, 0.9992], ["Si", 0.1645, 0.8304, 0.0004], ["Si", 0.9964, 0.0017, 0.999], ["Si", 0.1635, 0.3298, 0.9984], ["Si", 0.3308, 0.6624, 0.0074], ["Si", 0.327, 0.1591, 0.998], ["Si", 0.5017, 0.4985, 0.9966], ["Si", 0.6675, 0.8324, 0.0029], ["Si", 0.4915, 0.9921, 0.999], ["Si", 0.6649, 0.3297, 0.9989], ["Si", 0.8337, 0.6692, 0.0012], ["Si", 0.8318, 0.1696, 0.9989], ["C", 0.1638, 0.663, 0.0145], ["C", 0.3304, 0.9969, 0.0135], ["C", 0.1643, 0.1652, 0.0135], ["C", 0.3328, 0.496, 0.0125], ["C", 0.498, 0.8308, 0.0145], ["C", 0.4968, 0.3297, 0.0118], ["C", 0.6634, 0.6625, 0.0143], ["C", 0.8323, 0.0032, 0.0146], ["C", 0.6607, 0.1603, 0.0127], ["C", 0.8294, 0.4988, 0.0144], ["C", 0.0014, 0.8365, 0.0144], ["C", 0.9999, 0.3352, 0.0133], ["Si", 0.1653, 0.6654, 0.0564], ["Si", 0.3327, 0.0005, 0.0552], ["Si", 0.1655, 0.1655, 0.055], ["Si", 0.333, 0.4983, 0.0557], ["Si", 0.5001, 0.8337, 0.0566], ["Si", 0.4999, 0.3329, 0.0543], ["Si", 0.666, 0.6644, 0.0556], ["Si", 0.8342, 0.0016, 0.0556], ["Si", 0.6653, 0.1652, 0.0548], ["Si", 0.832, 0.4993, 0.0554], ["Si", 0.001, 0.8353, 0.0555], ["Si", 1.0, 0.3335, 0.055], ["C", 0.1667, 0.5, 0.0694], ["C", 0.3333, 0.8333, 0.0694], ["C", 0.1667, 1.0, 0.0694], ["C", 0.3333, 0.3333, 0.0694], ["C", 0.5, 0.6667, 0.0694], ["C", 0.5, 0.1667, 0.0694], ["C", 0.6667, 0.5, 0.0694], ["C", 0.8333, 0.8333, 0.0694], ["C", 0.6667, 1.0, 0.0694], ["C", 0.8333, 0.3333, 0.0694], ["C", 0.0, 0.6667, 0.0694], ["C", 0.0, 0.1667, 0.0694], ["Si", 0.1667, 0.5, 0.1112], ["Si", 0.3333, 0.8333, 0.1112], ["Si", 0.1667, 1.0, 0.1112], ["Si", 0.3333, 0.3333, 0.1112], ["Si", 0.5, 0.6667, 0.1112], ["Si", 0.5, 0.1667, 0.1112], ["Si", 0.6667, 0.5, 0.1112], ["Si", 0.8333, 0.8333, 0.1112], ["Si", 0.6667, 1.0, 0.1112], ["Si", 0.8333, 0.3333, 0.1112], ["Si", 0.0, 0.6667, 0.1112], ["Si", 0.0, 0.1667, 0.1112], ["C", 0.1667, 0.6667, 0.1251], ["C", 0.3333, 0.0, 0.1251], ["C", 0.1667, 0.1667, 0.1251], ["C", 0.3333, 0.5, 0.1251], ["C", 0.5, 0.8333, 0.1251], ["C", 0.5, 0.3333, 0.1251], ["C", 0.6667, 0.6667, 0.1251], ["C", 0.8333, 0.0, 0.1251], ["C", 0.6667, 0.1667, 0.1251], ["C", 0.8333, 0.5, 0.1251], ["C", 0.0, 0.8333, 0.1251], ["C", 0.0, 0.3333, 0.1251], ["Si", 0.1667, 0.6667, 0.1668], ["Si", 0.3333, 0.0, 0.1668], ["Si", 0.1667, 0.1667, 0.1668], ["Si", 0.3333, 0.5, 0.1668], ["Si", 0.5, 0.8333, 0.1668], ["Si", 0.5, 0.3333, 0.1668], ["Si", 0.6667, 0.6667, 0.1668], ["Si", 0.8333, 0.0, 0.1668], ["Si", 0.6667, 0.1667, 0.1668], ["Si", 0.8333, 0.5, 0.1668], ["Si", 0.0, 0.8333, 0.1668], ["Si", 0.0, 0.3333, 0.1668], ["C", 1.0, 0.5, 0.1805], ["C", 0.1667, 0.8333, 0.1805], ["C", 0.0, 0.0, 0.1805], ["C", 0.1667, 0.3333, 0.1805], ["C", 0.3333, 0.6667, 0.1805], ["C", 0.3333, 0.1667, 0.1805], ["C", 0.5, 0.5, 0.1805], ["C", 0.6667, 0.8333, 0.1805], ["C", 0.5, 1.0, 0.1805], ["C", 0.6667, 0.3333, 0.1805], ["C", 0.8333, 0.6667, 0.1805], ["C", 0.8333, 0.1667, 0.1805], ["Si", 1.0, 0.5, 0.2223], ["Si", 0.1667, 0.8333, 0.2223], ["Si", 0.0, 0.0, 0.2223], ["Si", 0.1667, 0.3333, 0.2223], ["Si", 0.3333, 0.6667, 0.2223], ["Si", 0.3333, 0.1667, 0.2223], ["Si", 0.5, 0.5, 0.2223], ["Si", 0.6667, 0.8333, 0.2223], ["Si", 0.5, 1.0, 0.2223], ["Si", 0.6667, 0.3333, 0.2223], ["Si", 0.8333, 0.6667, 0.2223], ["Si", 0.8333, 0.1667, 0.2223], ["C", 0.1667, 0.6667, 0.2363], ["C", 0.3333, 0.0, 0.2363], ["C", 0.1667, 0.1667, 0.2363], ["C", 0.3333, 0.5, 0.2363], ["C", 0.5, 0.8333, 0.2363], ["C", 0.5, 0.3333, 0.2363], ["C", 0.6667, 0.6667, 0.2363], ["C", 0.8333, 0.0, 0.2363], ["C", 0.6667, 0.1667, 0.2363], ["C", 0.8333, 0.5, 0.2363], ["C", 0.0, 0.8333, 0.2363], ["C", 0.0, 0.3333, 0.2363], ["H", 0.1667, 0.6667, 0.2599], ["H", 0.3333, 0.0, 0.2599], ["H", 0.1667, 0.1667, 0.2599], ["H", 0.3333, 0.5, 0.2599], ["H", 0.5, 0.8333, 0.2599], ["H", 0.5, 0.3333, 0.2599], ["H", 0.6667, 0.6667, 0.2599], ["H", 0.8333, 0.0, 0.2599], ["H", 0.6667, 0.1667, 0.2599], ["H", 0.8333, 0.5, 0.2599], ["H", 0.0, 0.8333, 0.2599], ["H", 0.0, 0.3333, 0.2599], ["Si", 0.8344, 0.3462, 0.9462], ["O", 0.9919, 0.4579, 0.7331], ["N", 0.7868, 0.4611, 0.8616], ["N", 0.7381, 0.9694, 0.6811], ["Si", 0.3263, 0.58, 0.7561], ["O", 0.867, 0.2015, 0.64], ["Si", 0.6704, 0.5342, 0.658], ["N", 0.4416, 0.3438, 0.7347], ["N", 0.6174, 0.1545, 0.8732], ["O", 0.3757, 0.4515, 0.8421], ["Si", 0.1686, 0.9535, 0.7566], ["Si", 0.9072, 0.9854, 0.7352], ["Si", 0.047, 0.8385, 0.7002], ["N", 0.8012, 0.706, 0.6466], ["Si", 0.4678, 0.1086, 0.8503], ["N", 0.8574, 0.7038, 0.964], ["N", 0.2026, 0.6601, 0.6967], ["N", 0.7299, 0.7696, 0.9189], ["Si", 0.9921, 0.6749, 0.9482], ["Si", 0.6502, 0.3103, 0.6801], ["O", 0.1495, 0.7885, 0.862], ["N", 0.5482, 0.8185, 0.8864], ["N", 0.1957, 0.3012, 0.6421], ["O", 0.4471, 0.7582, 0.6686], ["N", 0.1609, 0.8, 0.9631], ["Si", 0.0348, 0.3284, 0.7265], ["Si", 0.5989, 0.9829, 0.8709], ["N", 0.8413, 0.3781, 0.9097], ["Si", 0.318, 0.8498, 0.9424], ["N", 0.2787, 0.2644, 0.7946], ["Si", 0.3543, 0.1867, 0.7129], ["O", 0.984, 0.1865, 0.9122], ["Si", 0.2193, 0.3534, 0.6772], ["N", 0.2688, 0.6068, 0.8684], ["N", 0.6713, 0.7663, 0.8053], ["Si", 0.237, 0.1862, 0.8777], ["N", 0.0559, 0.0114, 0.7524], ["N", 0.2285, 0.2116, 0.6928], ["N", 0.5843, 0.0088, 0.721], ["N", 0.8583, 0.204, 0.9609], ["N", 0.1661, 0.3125, 0.9601], ["Si", 0.1258, 0.2859, 0.7925], ["O", 0.6856, 0.3206, 0.9635], ["N", 0.7793, 0.2636, 0.6878], ["N", 0.2921, 0.9415, 0.9152], ["O", 0.6868, 0.0404, 0.8068], ["N", 0.6626, 0.4737, 0.6938], ["Si", 0.1698, 0.1012, 0.6616], ["N", 0.9067, 0.1493, 0.7265], ["Si", 0.3486, 0.3644, 0.763], ["Si", 0.954, 0.1735, 0.8765], ["Si", 0.3745, 0.0415, 0.6647], ["N", 0.4976, 0.9992, 0.6454], ["N", 0.2157, 0.6525, 0.7609], ["Si", 0.365, 0.6599, 0.6964], ["O", 0.2019, 0.8847, 0.7851], ["N", 0.0141, 0.4956, 0.6454], ["Si", 0.6151, 0.6065, 0.7871], ["N", 0.5856, 0.4514, 0.8121], ["Si", 0.9394, 0.2995, 0.8195], ["N", 0.1294, 0.0136, 0.894], ["O", 0.0825, 0.7782, 0.7329], ["Si", 0.7544, 0.1048, 0.7056], ["N", 0.7864, 0.0157, 0.8748], ["Si", 0.815, 0.7839, 0.8262], ["Si", 0.7893, 0.9668, 0.7951], ["Si", 0.7819, 0.3083, 0.875], ["O", 0.2722, 0.724, 0.8158], ["N", 0.6653, 0.4922, 0.9127], ["Si", 0.8184, 0.8355, 0.9502], ["N", 0.6779, 0.3804, 0.6446], ["Si", 0.1271, 0.8493, 0.8932], ["O", 0.8065, 0.3302, 0.8077], ["Si", 0.819, 0.5307, 0.8981], ["Si", 0.4914, 0.052, 0.7473], ["Si", 0.3915, 0.6725, 0.8978], ["Si", 0.2918, 0.7984, 0.7843], ["Si", 0.3293, 0.324, 0.9459], ["O", 0.9842, 0.6824, 0.6831], ["N", 0.4501, 0.7007, 0.7294], ["O", 0.6619, 0.8531, 0.6358], ["N", 0.3662, 0.1968, 0.8518], ["Si", 0.279, 0.7604, 0.8503], ["N", 0.1264, 0.4143, 0.8167], ["O", 0.911, 0.957, 0.8177], ["N", 0.1913, 0.3809, 0.751], ["N", 0.3348, 0.0582, 0.7397], ["Si", 0.7542, 0.5099, 0.8282], ["O", 0.7746, 0.7622, 0.862], ["Si", 0.6119, 0.489, 0.7289], ["N", 0.9142, 0.8859, 0.7019], ["O", 0.1791, 0.7842, 0.6404], ["Si", 0.6607, 0.1741, 0.7976], ["N", 0.4596, 0.9051, 0.769], ["O", 0.6785, 0.8298, 0.9678], ["O", 0.6223, 0.1958, 0.7638], ["O", 0.5249, 0.1576, 0.8163], ["O", 0.4583, 0.9509, 0.9637], ["N", 0.9672, 0.0062, 0.9599], ["O", 0.3518, 0.5059, 0.6884], ["N", 0.3152, 0.1591, 0.9602], ["Si", 0.9339, 0.3303, 0.6652], ["Si", 0.2211, 0.44, 0.8495], ["Si", 0.1012, 0.6548, 0.6657], ["N", 0.9716, 0.5103, 0.9614], ["Si", 0.5716, 0.8704, 0.7449], ["N", 0.135, 0.258, 0.8646], ["N", 0.4805, 0.1766, 0.6896], ["N", 0.0668, 0.3508, 0.6888], ["N", 0.9087, 0.2834, 0.857], ["N", 0.428, 0.9299, 0.8543], ["Si", 0.5858, 0.9099, 0.6602], ["Si", 0.5884, 0.5783, 0.9247], ["Si", 0.7202, 0.8386, 0.8858], ["O", 0.4412, 0.5588, 0.9078], ["O", 0.3279, 0.7156, 0.9276], ["N", 0.6976, 0.599, 0.755], ["N", 0.3211, 0.2571, 0.9113], ["N", 0.2028, 0.9664, 0.6832], ["N", 0.9444, 0.178, 0.7936], ["N", 0.8697, 0.6693, 0.816], ["Si", 0.1123, 0.6321, 0.731], ["N", 0.3106, 0.1177, 0.6398], ["N", 0.7448, 0.9156, 0.756], ["Si", 0.4088, 0.3359, 0.825], ["N", 0.4319, 0.5394, 0.7765], ["Si", 0.265, 0.0833, 0.9244], ["N", 0.987, 0.693, 0.9105], ["Si", 0.8462, 0.8902, 0.6671], ["Si", 0.9949, 0.1763, 0.9469], ["N", 0.9967, 0.0022, 0.6451], ["N", 0.4826, 0.4856, 0.9586], ["O", 0.5211, 0.5121, 0.6415]]}, "definitions": "The barrier for holes is the channel's valence edge less the insulator's, and that for electrons is the insulator's conduction edge less the channel's. By our own rule, the glass's valence edge passes over one filled level for every 20 anions, which in oxides usually puts it 0.2 to 0.7 eV under the highest, and with nitrogen can put it further. Its conduction edge passes over up to as many empty levels that are spread over fewer than ten atoms.", "run_times": ["r²SCAN and HSE06 on the channel's crystal (8 atoms): 8 s on 16 vCPUs (Intel Xeon).", "melt, quench and vibrations of the glass with PET-MAD, 6 runs (129 atoms): 2,822 to 3,154 s each on 4 vCPUs (AMD EPYC).", "r²SCAN relaxation of the glass in the DFT code, 5 runs (129 atoms): 83 to 142 s each on 16 vCPUs (AMD EPYC, Intel Xeon).", "levels of the glass in the DFT code, once with HSE06 and twice with dielectric-dependent PBE0, 5 runs (129 atoms): 141 to 441 s each on 16 vCPUs (AMD EPYC, Intel Xeon).", "r²SCAN relaxation of the glass in the DFT code, with no result: 363 s on 16 vCPUs (Intel Xeon).", "melt and quench of the insulator on the channel with PET-MAD, 10 runs (301 atoms): 1,222 to 1,950 s each on 16 vCPUs (AMD EPYC).", "r²SCAN relaxation of the stack in the DFT code, 10 runs (397 atoms): 173 to 459 s each on 16 vCPUs (Intel Xeon)."]}